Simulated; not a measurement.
{"formula": "ScInCl6", "space_group": "C2", "property": "spin–orbit splittings at the band edges", "method": {"name": "r²SCAN with spin–orbit coupling", "program": "dft", "known_error": "In our tests on 11 semiconductors with no atom heavier than tellurium, r²SCAN's split-off energies were typically 5% under the measured ones (in Carrier and Wei, arXiv:cond-mat/0403409), while its gaps are usually too narrow, and its spin splittings have had only one test against measurement (Sakano et al., arXiv:1205.3005)."}, "notes": ["The bands, and so the gap, were made self-consistent with spin–orbit coupling, with no atom moved.", "Coordinates of k are in the reciprocal axes of the conventional cell.", "The remaining notes are on the crystal's structure and ground state.", "The gap of a halide in r²SCAN+rVV10 is typically 25 to 35% too narrow, by our tests."], "values": {"r²SCAN_gap_without_the_coupling_eV": 3.88, "r²SCAN_gap_with_the_coupling_eV": 3.88, "valence_top_at": "near k = (0.02, 1, −0.02)", "conduction_bottom_at": "Γ", "valence_spin_splitting_meV": 2, "valence_spin_splitting_coefficient_α_eV_Å": "under 0.05", "conduction_spin_splitting_meV": 0, "conduction_spin_splitting_coefficient_α_eV_Å": "under 0.05"}, "structure": {"cell": {"a": 6.39, "b": 11.047, "c": 6.274, "beta": 109.55}, "sites": [["Sc", "2a", 0, 0, 0], ["In", "2a", 0, 0.3327, 0], ["Cl", "4c", 0.2237, 0.1645, 0.2446], ["Cl", "4c", 0.2419, 0.9911, 0.76], ["Cl", "4c", 0.2475, 0.344, 0.7594]], "relaxed_in": "r²SCAN+rVV10", "starting_structure": "a calculated one from the Open Quantum Materials Database"}, "ground_state": {"method": "r²SCAN+rVV10", "program": "dft", "energy_above_hull_meV_per_atom": 12, "magnetic_order": "none"}, "notes_on_the_results": {"notes": ["Without the coupling, neither edge is a threefold level that lies clear of the other bands, so no split-off energy is given.", "Spins at the valence edge: the band's two branches lie 2.4 meV apart. The edge lies 0.026 Å⁻¹ from the zone-boundary point k = (0, 1, 0), where time reversal makes them meet, and under 1 meV higher than the band there. Near that point they have no splitting that is linear in k, or one with a coefficient under 0.05 eV Å. The fit gives about 0.049, which is too small to be resolved here.", "Spins at the conduction edge: the band's two branches lie within 1 meV of each other. Near Γ they have no splitting that is linear in k, or one with a coefficient under 0.05 eV Å. The fit gives about 0.006, which is too small to be resolved here."]}, "run_times": {"this_property": ["r²SCAN single point, 2 runs (8 atoms): 9 s (40 k-points) and 22 s (192 k-points) on 4 vCPUs (Intel Xeon).", "r²SCAN single point with band energies, 2 runs (8 atoms, 40 k-points): 5 s (bands at 21 k-points) and 11 s (bands at 118 k-points) on 4 vCPUs (AMD EPYC).", "r²SCAN+SOC single point with band energies (8 atoms, 40 k-points, with a search for the band edges over many further k-points): 26 s on 16 vCPUs (Intel Xeon).", "Together these used 10 vCPU-minutes."]}}